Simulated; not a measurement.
{"formula": "W2Ir5Pt", "space_group": "Amm2", "property": "electric field gradients and quadrupole couplings", "method": {"name": "r²SCAN", "program": "dft", "known_error": "These runs use's own PAW data, which differ from the ground state's."}, "notes": ["The gradients are for atoms at rest. Vzz is the tensor's principal value of largest size. A coupling is the size of eQVzz/h, for the isotope's tabulated quadrupole moment Q (Stone, IAEA, INDC(NDS)-0833, 2021). A site's number counts its element's sites in the structure's order.", "Spin–orbit coupling is left out, which can move the gradients at and beside W, Ir and Pt. In our tests it moved some heavy elements' by next to nothing, and Bi's in Bi₂Se₃ by over half."], "caution": "Some of these results are doubtful; see the notes after them.", "structure": {"cell": {"a": 4.415, "b": 5.535, "c": 9.541}, "sites": [["W", "2a", 0, 0, 0], ["W", "2b", 0.5, 0, 0.3287], ["Ir", "2a", 0, 0, 0.4991], ["Ir", "4d", 0, 0.2473, 0.2476], ["Ir", "4e", 0.5, 0.2469, 0.5793], ["Pt", "2b", 0.5, 0, 0.8322]], "relaxed_in": "r²SCAN", "starting_structure": "a calculated one from the Open Quantum Materials Database"}, "values": {"sites": {"W1": {"Vzz_1e21_V_per_m2": -3.56, "asymmetry": 0.3}, "W2": {"Vzz_1e21_V_per_m2": -9.28, "asymmetry": 0.3}, "Ir1": {"Vzz_1e21_V_per_m2": -3.52, "asymmetry": 0.17, "Vzz_axis": "along a", "isotope": "191Ir", "quadrupole_coupling_size_MHz": 69.4, "highest_NQR_line_MHz": 34.9}, "Ir2": {"Vzz_1e21_V_per_m2": 2.15, "asymmetry": 0.22, "Vzz_axis": "at 76° to its shortest bond (to W)", "isotope": "191Ir", "quadrupole_coupling_size_MHz": 42.4, "highest_NQR_line_MHz": 21.3}, "Ir3": {"Vzz_1e21_V_per_m2": 5.85, "asymmetry": 0.78, "Vzz_axis": "towards a neighbouring Pt", "isotope": "191Ir", "quadrupole_coupling_size_MHz": 115, "highest_NQR_line_MHz": 63.3}, "Pt": {"Vzz_1e21_V_per_m2": -3.65, "asymmetry": 0.4}}}, "ground_state": {"method": "r²SCAN", "program": "dft", "energy_above_hull_meV_per_atom": 48, "magnetic_order": "none"}, "notes_on_the_results": {"notes": ["By Löwdin's projections in the DFT code, Ir1's d orbitals hold 7.86 electrons, and dxy + dx²−y² − (dxz + dyz)/2 − dz² is +0.04, with z along the axis of Vzz; Ir2's d orbitals hold 7.90 electrons, and dxy + dx²−y² − (dxz + dyz)/2 − dz² is 0.00, with z along the axis of Vzz; Ir3's d orbitals hold 7.89 electrons, and dxy + dx²−y² − (dxz + dyz)/2 − dz² is −0.05, with z along the axis of Vzz. These counts move charge from anions to cations, so they compare only between sites with like neighbours, and to about 0.03 electron. A positive imbalance makes Vzz more positive, but uneven p orbitals, which aren't counted, often outweigh it.", "The gradient at Pt is what is left of large parts that cancel.", "The gradient at Ir1, Ir2 and Ir3 is less sure than the known error says.", "At W1, W2 and Pt, a coarser mesh of k-points may change the gradient by up to a quarter, or by 0.04 × 10²¹ V/m² where it is small.", "We haven't compared a gradient at W1, W2 and Pt with measurement, so the known error doesn't cover it."]}, "run_times": {"this_property": ["r²SCAN single point with electric field gradients (8 atoms, 3,744 k-points): 2.5 min on 4 vCPUs (Intel Xeon).", "r²SCAN single point with electric field gradients on a coarser k-mesh as a check (8 atoms, 1,728 k-points): 70 s on 4 vCPUs (Intel Xeon).", "r²SCAN single point (8 atoms, 756 k-points): 41 s on 4 vCPUs (AMD EPYC).", "Together these used 17 vCPU-minutes."]}}